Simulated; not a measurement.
{"formula": "Cu2ZrSe3", "space_group": "C2/m", "property": "effective masses", "method": {"name": "r²SCAN without spin–orbit coupling or phonons, as the bare bands' conductivity masses, averaged over each edge's carriers at 300 K", "program": "Our DFT code and BoltzTraP2 26.3.1"}, "notes": ["A carrier's mass is the harmonic mean over directions.", "The distance to the next band is the least at one k-point, among the states within 0.1 eV of the edge.", "Coordinates of k are in the reciprocal axes of the conventional cell.", "The remaining notes are on the crystal's structure and ground state.", "r²SCAN puts Cu's and Ag's filled d levels too high, so such a compound's gap is typically 0.6 to 1.1 eV too narrow, and can close."], "caution": "Some of these results are doubtful; see the notes after them.", "values": {"electron_mass_mₑ": 0.78, "electron_masses_by_direction_mₑ": {"along b": 0.38, "at 12° from [101]": 1.1, "at 25° from c": 3.1}, "electron_density_of_states_mass_mₑ": 1.1, "effective_density_of_conduction_states_at_300_K_per_cm3": 2.9e+19, "conduction_bottom_at": "zone-boundary point k = (0, 0, 0.5)", "distance_to_the_next_conduction_band_eV": 0.52, "hole_mass_mₑ": 0.68, "hole_masses_by_direction_mₑ": {"along b": 0.3, "at 22° from the normal to the ab plane": 1.7, "at 4° from [10−1]": 2.2}, "hole_density_of_states_mass_mₑ": 0.9, "effective_density_of_valence_states_at_300_K_per_cm3": 2.1e+19, "valence_top_at": "Γ", "distance_to_the_next_valence_band_eV": 0.04}, "structure": {"cell": {"a": 19.284, "b": 3.878, "c": 6.869, "beta": 97.23}, "sites": [["Cu", "4i", 0.0459, 0, 0.1596], ["Cu", "4i", 0.2899, 0, 0.5619], ["Zr", "4i", 0.3527, 0, 0.9558], ["Se", "4i", 0.0826, 0, 0.8311], ["Se", "4i", 0.2459, 0, 0.2188], ["Se", "4i", 0.4153, 0, 0.6468]], "relaxed_in": "r²SCAN", "starting_structure": "a calculated one, made by putting other elements into a structure from the Materials Project or the Crystallography Open Database and relaxing it with the learned potential PET-OMat"}, "ground_state": {"method": "r²SCAN", "program": "our DFT code", "energy_above_hull_meV_per_atom": 0, "magnetic_order": "none"}, "repeats": [{"of": "a calculation of effective masses", "report": ["Carrier masses, on the structure that our DFT code relaxed, by BoltzTraP2 on VASP's bands in r²SCAN without spin–orbit coupling, whose gap is 0.56 eV. They are averaged over the carriers in all of a band edge's valleys at 300 K, with one relaxation time. Below, k is in the reciprocal axes of the conventional cell.", "Electrons, whose edge lies at the zone-boundary point k = (0, 0, 0.5): 0.38 mₑ along b, 1.10 at 12° from [101] and 3.15 at 25° from c, with a harmonic mean of 0.78. Their density-of-states mass, with all bands and valleys, is 1.11 mₑ. At the edge's own wavevector, the next band lies 0.72 eV higher. Among the states within 0.1 eV of the edge, that vertical distance falls to about 0.52 eV.", "Holes, whose edge lies at Γ: 0.30 mₑ along b, 1.70 at 23° from the normal to the ab plane and 2.18 at 4° from [10−1], with a harmonic mean of 0.68. Their density-of-states mass, with all bands and valleys, is 0.90 mₑ. At the edge's own wavevector, the next band lies 0.24 eV lower. Among the states within 0.1 eV of the edge, that vertical distance falls to about 0.04 eV.", "Each run chooses its own uniform k-mesh, which here has 225 points, so part of any difference from another run may be the mesh's."], "run_times": {"this_calculation": ["BoltzTraP2, band interpolation and Boltzmann transport (12 atoms, 7 bands, 582 irreducible k-points): 28 s on 4 vCPUs (Intel Xeon)."]}}], "notes_on_the_results": {"notes": ["The gap of these bands, 0.55 eV, is well under HSE06's with spin–orbit coupling, 1.03, so a light band's mass is probably too light."], "on_the_method": {"known_error": "These bands' gap is far from HSE06's, which our tests don't cover, and a light band's mass can then be off by a factor of two or more."}}, "run_times": {"this_property": ["Our DFT code, r²SCAN single point with band energies, 6 runs (12 atoms, 135 k-points): from 9 s (bands at 64 k-points) to 23 s (bands at 253 k-points) on 16 vCPUs (AMD EPYC), summing to 84 s.", "BoltzTraP2, band interpolation and Boltzmann transport (12 atoms, 7 bands, 582 irreducible k-points): 31 s on 4 vCPUs (AMD EPYC).", "Together these used 24 vCPU-minutes."]}}